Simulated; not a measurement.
{"material": "amorphous Si₇₇Ti₂₃ oxide", "nominal_atomic_percent": {"O": 66.67, "Si": 25.67, "Ti": 7.67}, "how_its_cells_were_made": "The learned potential PET-MAD-S 1.6 cooled 6 melts of about 102 atoms (starting temperature 4000 to 4400 K) at 89 to 97 K/ps, with its pressure corrected to DFT's, to 45% of their starting temperature, and then to 300 K in a few ps. VASP, in r²SCAN+rVV10 without spin, then relaxed each glass's atoms and volume at 0 K. Springs kept the hot anions from pairing. So fast a quench leaves more disorder than a real glass has, and the composition may really crystallise or unmix.", "cell": "Number 4 of 6. One cell's values scatter about the glass's.", "atoms_in_the_cell": {"O": 68, "Si": 26, "Ti": 8}, "structure": {"method": "A learned potential's quench, last relaxed in r²SCAN+rVV10 by our DFT code.", "cubic_cell_side_angstrom": 11.492, "positions_angstrom": {"O": [[7.05, 9.72, 7.35], [8.14, 7.36, 7.89], [4.22, 1.82, 5.07], [11.36, 4.28, 3.11], [3.46, 2.51, 2.28], [5.33, 11.45, 8.13], [8.61, 9.28, 0.86], [3.5, 4.3, 6.2], [4.5, 10.03, 2.9], [1.09, 3.75, 5.62], [10.82, 5.29, 5.55], [1.02, 7.2, 9.82], [8.57, 4.89, 1.57], [4.06, 6.94, 5.71], [5.7, 2.13, 9.47], [5.16, 4.46, 1.54], [0.95, 11.32, 10.21], [2.42, 0.76, 0.62], [8.37, 2.38, 8.3], [3.54, 0.5, 9.84], [6.84, 4.83, 9.16], [0.87, 2.05, 2.32], [10.72, 3.22, 7.44], [11.49, 8.35, 3.72], [0.54, 10.43, 6.96], [0.73, 5.44, 7.8], [2.75, 7.3, 7.9], [2.58, 10.22, 5.16], [10.35, 10.42, 8.99], [8.11, 2.24, 2.04], [7.18, 11.28, 1.53], [8.1, 3.16, 11.09], [1.03, 7.02, 1.3], [2.6, 5.16, 9.54], [3.67, 2.05, 7.76], [4.16, 6.97, 1.99], [6.71, 2.26, 5.84], [6.23, 1.19, 3.52], [3.85, 3.24, 11.25], [7.7, 8.04, 5.43], [7.1, 8.99, 2.99], [10.0, 11.37, 11.39], [5.4, 6.94, 7.96], [8.26, 4.76, 6.91], [8.02, 4.54, 4.06], [1.68, 1.13, 5.95], [5.71, 1.91, 1.05], [11.14, 9.03, 11.48], [5.84, 9.09, 0.75], [1.26, 4.18, 0.77], [0.1, 10.93, 4.51], [8.89, 7.0, 3.3], [2.86, 8.88, 0.21], [2.46, 0.18, 3.13], [5.71, 11.19, 5.6], [1.62, 2.33, 10.06], [9.58, 9.38, 6.79], [6.57, 6.26, 2.69], [4.49, 5.12, 3.89], [10.74, 10.39, 2.15], [10.36, 3.11, 0.96], [9.3, 9.58, 4.12], [4.47, 9.22, 7.0], [1.57, 5.97, 4.1], [2.42, 8.92, 2.87], [5.97, 5.17, 6.07], [10.56, 1.52, 9.43], [9.97, 0.63, 7.04]], "Si": [[3.06, 10.25, 3.6], [4.42, 5.38, 5.48], [4.57, 1.19, 8.81], [0.03, 4.43, 6.77], [1.79, 6.29, 8.72], [2.15, 0.86, 10.54], [8.06, 5.66, 2.9], [10.85, 0.05, 10.03], [10.81, 9.84, 3.65], [0.49, 4.84, 4.47], [5.62, 10.36, 7.0], [5.07, 5.73, 2.52], [9.9, 1.94, 8.02], [10.07, 9.99, 0.74], [8.76, 3.35, 1.05], [7.16, 9.66, 1.52], [2.31, 1.37, 2.1], [4.56, 3.01, 1.19], [8.15, 8.63, 6.9], [0.22, 3.42, 1.76], [10.47, 10.58, 7.39], [5.74, 1.23, 5.04], [8.25, 8.37, 3.94], [6.82, 1.26, 2.04], [4.17, 7.64, 7.18], [1.27, 11.1, 5.66]], "Ti": [[2.97, 2.48, 6.17], [1.35, 7.44, 3.01], [7.36, 3.99, 5.64], [4.19, 8.76, 1.49], [6.96, 5.95, 7.76], [7.23, 3.1, 9.52], [1.2, 8.13, 11.36], [2.26, 3.86, 10.75]]}}, "density": {"method": "The volume that VASP's r²SCAN+rVV10 gave after the learned potential's quench.", "known_error": "It was 4% from the measured density (root mean square) in 45 oxide glasses and dense films.", "g_per_cm3": 2.41}, "thermal_conductivity": {"method": "Calculated by the harmonic theory of Allen and Feldman, in r²SCAN+rVV10 without spin, by our plane-wave PAW DFT code. That relaxed the cell's atoms again at its volume, to 0.003 eV/Å, and found its force constants by perturbation theory, at 500 eV and Γ. They were interpolated to 4×4×4 wavevectors, with the long-ranged forces of the Born charges. A mode's diffusivity sums its couplings to the others by the heat flux, and we gave that sum's delta function a Gaussian's standard deviation of 1.4 meV, which is four spacings of the lower half of the modes. The modes have Bose–Einstein statistics, and the structure is frozen at every temperature. Anharmonicity, the long free paths of sound waves, any electrons' heat and a film's interfaces are left out.", "known_error": "It usually reads low, and it failed its check on films. For about 55 bulk oxide glasses at room temperature, it gave a median 0.8 of the measured value, and 0.65 to 1.1 for eight in ten. About a quarter of those were measured as diffusivities, which we multiplied by our own heat capacities. For 19 oxide and nitride films the median was 0.8 too, but that range was 0.5 to 1.6, and it predicted the changes between one laboratory's films no better than assuming none. In–Zn and In–Ga–Zn oxides read 0.45 to 0.75, and no oxide of Hf or Zr could be checked. Other temperatures are nearly unchecked, and the cold values can be much lower still, as Si₃N₄'s was at 100 K.", "cautions": ["Some of these results are doubtful; see the notes after them."], "at_300_k_w_per_m_k": 0.896, "along_x_y_and_z_at_300_k_w_per_m_k": [0.835, 1.03, 0.821], "by_temperature_w_per_m_k": {"100 K": 0.481, "150 K": 0.647, "200 K": 0.758, "250 K": 0.837, "300 K": 0.896, "400 K": 0.978, "500 K": 1.03, "600 K": 1.06}, "notes_on_the_results": {"cautions": ["In this cell, some interpolated modes away from Γ are imaginary, and are left out."]}}, "dielectric_response": {"method": "Perturbation theory in r²SCAN+rVV10 by our DFT code, on a shifted 2×2×2 mesh, with the ions' part from the harmonic modes at Γ. One soft mode can dominate that part in a cell.", "known_error": "These weren't themselves checked against measurements. In 356 oxide cells both constants were a median 2% above those of a method in VASP, whose static constant erred by about 25% against measured oxides. That one was 1.6 to 1.8 times too high for five of nine films with much La or Zr, and only 0.4 to 0.6 of the four highest measured constants, those of Nb₂O₅, SrTa₂O₆, LaLuO₃ and a bismuth borate.", "electronic_dielectric_constant": 2.51, "static_dielectric_constant": 4.86, "mean_born_charges_e": {"O": -1.75, "Si": 3.44, "Ti": 3.73}}, "run_times": ["r²SCAN+rVV10 relaxation, perturbation theory with a field and Allen–Feldman sums in our DFT code (102 atoms): 456 s on 16 vCPUs (AMD EPYC)."]}